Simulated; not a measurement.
{"formula": "La6WO12", "space_group": "R-3", "property": "dielectric response", "method": {"name": "r²SCAN perturbation theory, at 0 K", "program": "dft", "known_error": "In our tests against measurements, in r²SCAN, electronic permittivities under 5, in transition metals' compounds, were typically 10% off (4 crystals), and static ones from 20 to 40 were 16% off (20, mostly measured at room temperature)."}, "notes": ["The indices and the reflectance, at normal incidence, hold well below the gap and above the vibrations, and the polarisability is by Clausius and Mossotti's relation. A single permittivity is a mean over directions, and the single index and the reflectance follow from the mean electronic permittivity. The principal indices are listed lowest first, and the birefringence is their spread.", "Tensors have x along a and y in the plane of a and b, and a Born tensor is that of the atom at its site's listed position, with a row for each direction of the field. An element's sites are numbered in the structure's order.", "The listed frequencies are harmonic, at Γ and transverse, with each degenerate set given once. Stability away from Γ wasn't calculated.", "The values leave out spin–orbit coupling.", "The remaining notes are on the crystal's structure and ground state.", "In a wide-gap oxide of Ti, V, Nb, Ta, Mo or W, the gap in r²SCAN is typically 0 to 15% below the measured edge of absorption, by our tests."], "structure": {"cell": {"a": 10.306, "c": 9.936}, "sites": [["La", "18f", 0.0477, 0.2561, 0.6487], ["W", "3a", 0, 0, 0], ["O", "18f", 0.0372, 0.2276, 0.4045], ["O", "18f", 0.0399, 0.175, 0.8937]], "relaxed_in": "r²SCAN", "starting_structure": "a calculated one from the Alexandria database"}, "values": {"static_permittivity": 26.1, "electronic_permittivity": 4.38, "ionic_permittivity": 21.8, "refractive_index": 2.09, "principal_refractive_indices": [2.051, 2.112, 2.112], "birefringence": 0.06, "reflectance_below_the_gap": 0.125, "electronic_polarisability_Å3_per_formula_unit": 38.5, "static_permittivity_tensor": [[29.2, 0, 0], [0, 29.2, 0], [0, 0, 20.0]], "electronic_permittivity_tensor": [[4.46, 0, 0], [0, 4.46, 0], [0, 0, 4.21]], "born_charges_e": [{"site": "La", "mean": 4.17, "tensor": [[4.54, 0.22, -0.38], [0.19, 3.87, -0.05], [-0.45, 0.2, 4.11]]}, {"site": "W", "mean": 7.8, "tensor": [[8.44, -0.26, 0], [0.26, 8.44, 0], [0, 0, 6.52]]}, {"site": "O1", "mean": -2.76, "tensor": [[-2.99, -0.25, -0.12], [-0.24, -2.77, 0.1], [-0.11, 0.04, -2.51]]}, {"site": "O2", "mean": -2.71, "tensor": [[-1.98, 0.7, -0.38], [0.63, -3.47, 1.14], [-0.41, 1.2, -2.68]]}], "infrared_active_frequencies_cm-1": [96, 107, 122, 131, 167, 190, 218, 253, 276, 284, 304, 326, 338, 364, 396, 480, 514, 531], "permittivity_that_each_adds": [0.05, 1.71, 6.39, 0.76, 0.88, 0.01, 0.12, 2.98, 4.15, 0.98, 2.47, 0.2, 0.38, 0.01, 0.19, 0.16, 0.08, 0.22], "other_optical_frequencies_cm-1": [85, 108, 124, 127, 166, 177, 208, 217, 285, 288, 309, 365, 394, 409, 439, 502, 584, 759], "highest_polar_longitudinal_frequency_cm-1": 635}, "ground_state": {"method": "r²SCAN", "program": "dft", "energy_above_hull_meV_per_atom": 0, "magnetic_order": "none"}, "notes_on_the_results": {"notes": ["Of the 21.8 that the ions add to the mean permittivity, 6.39 comes from the vibration at 122 cm⁻¹ (kinetic energy 37% O, 33% La and 31% W), 4.15 from that at 276 cm⁻¹ (80% O and 11% W) and 2.98 from that at 253 cm⁻¹ (89% O). The lowest vibration that adds 0.1 or more is at 107 cm⁻¹ (83% La and 13% W), and adds 1.71. The polar vibrations' mean frequency, weighted by what each adds and taken over inverse squares, is 164 cm⁻¹.", "The lowest optical vibration's kinetic energy is 95% La, and the highest one's 100% O.", "The structure's symmetry forbids piezoelectricity."]}, "run_times": {"this_property": ["r²SCAN DFPT Γ-point phonons, permittivity and Born charges with their ground state (19 atoms, 54 k-points): 4.4 min on 16 vCPUs (AMD EPYC)."]}}